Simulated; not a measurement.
{"formula": "CsCuNpTe3", "space_group": "Cmcm", "property": "effective masses", "method": {"name": "r²SCAN+rVV10 without spin–orbit coupling or phonons, as the bare bands' conductivity masses, averaged over each edge's carriers at 300 K", "program": "The DFT code and BoltzTraP2 26.3.1", "known_error": "We have no test on magnets or on bands as narrow as its electrons', whose masses depend strongly on the functional, and whose real carriers often hop as small polarons."}, "notes": ["A carrier's mass is the harmonic mean over directions.", "The distance to the next band is the least at one k-point, among the states within 0.1 eV of the edge.", "The masses are averaged over magnetic domains.", "The moments are held in their order, which a real crystal may have lost at 300 K. Another order, even of nearly the same energy, can halve or double a heavy mass.", "In reality an actinide's 5f bands are much changed by spin–orbit coupling and by correlation, which are left out, so the figures for any edge that is made of them are only a rough guide.", "The remaining notes are on the crystal's structure and ground state.", "A partly filled 5f shell has several states in r²SCAN, and a calculation can end in one that is up to 0.1 eV per atom above the lowest, with another gap and another ranking of the magnetic orders.", "The ground state's moments on neptunium are the spins alone, without the orbital moments that spin–orbit coupling brings. The real moments on neptunium, and their order, may be quite different, or they may vanish.", "With moments on an open 5f shell, the gap in r²SCAN+rVV10 was typically one to two thirds of HSE06's in our tests, both without spin–orbit coupling, which may narrow them.", "r²SCAN+rVV10 can choose the wrong magnetic order, or give one to a crystal that really has none."], "caution": "Some of these results are doubtful; see the notes after them.", "values": {"electron_mass_mₑ": 4.1, "electron_masses_by_direction_mₑ": {"along a": 2.4, "along c": 4.7, "along b": 10}, "electron_density_of_states_mass_mₑ": 7.0, "effective_density_of_conduction_states_at_300_K_per_cm3": 4.7e+20, "distance_to_the_next_conduction_band_of_its_spin_eV": 0.0, "hole_mass_mₑ": 1.5, "hole_masses_by_direction_mₑ": {"along a": 0.66, "along c": 2.5, "along b": 20}, "hole_density_of_states_mass_mₑ": 2.7, "effective_density_of_valence_states_at_300_K_per_cm3": 1.1e+20, "distance_to_the_next_valence_band_of_its_spin_eV": 0.01}, "structure": {"cell": {"a": 4.357, "b": 16.632, "c": 11.431}, "sites": [["Cs", "4c", 0, 0.2578, 0.25], ["Cu", "4c", 0, 0.5351, 0.25], ["Np", "4a", 0, 0, 0], ["Te", "4c", 0, 0.9434, 0.25], ["Te", "8f", 0, 0.3776, 0.56]], "relaxed_in": "r²SCAN+rVV10", "starting_structure": "a calculated one from the Open Quantum Materials Database"}, "ground_state": {"method": "r²SCAN+rVV10", "program": "dft", "energy_above_hull_meV_per_atom": 0, "magnetic_order": "antiferromagnetic"}, "notes_on_the_results": {"notes": ["The gap of these bands, 0.73 eV, is well under HSE06's, 1.36, so their edges may be other states than the real ones, or have other shapes.", "The magnetic cell is twice as large as the crystal's primitive cell. That folds the bands, so the next band can be the same one, brought from another wavevector.", "The remaining notes are on the crystal's structure and ground state.", "The ground state's band edges weren't searched for again with spin–orbit coupling, so its gap with that may be too wide."]}, "run_times": {"this_property": ["r²SCAN+rVV10 single point with band energies, 9 runs (24 atoms, 60 k-points, spin-polarised): from 1.9 min (bands at 71 k-points) to 12 min (bands at 259 k-points) on 16 vCPUs, summing to 52 min.", "BoltzTraP2, band interpolation and Boltzmann transport (24 atoms, 28 bands, 486 irreducible k-points): 16 s on 4 vCPUs (AMD EPYC).", "Together these used 14 vCPU-hours."]}}